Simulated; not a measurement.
{"formula": "Ni7AsP2", "space_group": "I4/mmm", "property": "Bader charges", "method": {"name": "r²SCAN, with Bader's analysis of the density", "program": "our DFT code", "known_error": "In our tests on over 100 crystals, our DFT code's and VASP's mean charges of an element differed by 0.01 e in the median, and by about 0.3 e at most, in perchlorates, where our DFT code's match a calculation with all the electrons."}, "notes": ["Sites are numbered by element in the order of the structure's list, and are given only where an element's atoms differ by 0.05 e or more.", "A Bader charge is not an oxidation state: in a salt it's usually smaller, and in an alloy it also counts how the atoms share the space.", "Our own script averages the atoms' charges, and gives any maximum of the density on a bond between two like atoms of a non-metal or metalloid to those atoms.", "Electrons between the atoms, as in an electride, count as an atom's unless the density has a maximum there."], "structure": {"cell": {"a": 3.641, "c": 17.324}, "sites": [["Ni", "2a", 0, 0, 0], ["Ni", "4d", 0, 0.5, 0.25], ["Ni", "8g", 0, 0.5, 0.1008], ["As", "2b", 0, 0, 0.5], ["P", "4e", 0, 0, 0.1727]], "relaxed_in": "r²SCAN", "starting_structure": "a calculated one from the Alexandria database"}, "values": {"mean_charges_e": {"Ni": 0.14, "As": -0.25, "P": -0.37}, "charges_of_unlike_sites_e": {"Ni1": 0.08, "Ni2": 0.22, "Ni3": 0.12}, "mean_basin_volumes_Å3": {"Ni": 10.6, "As": 14.8, "P": 12.9}}, "ground_state": {"method": "r²SCAN", "program": "our DFT code", "energy_above_hull_meV_per_atom": 34, "magnetic_order": "none"}, "run_times": {"this_property": ["Our DFT code, r²SCAN single point with Bader charges (10 atoms, 800 k-points): 30 s on 4 vCPUs (AMD EPYC)."]}}